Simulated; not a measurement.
{"formula": "Cu2CdGeSe3S", "space_group": "Cm", "property": "Bader charges", "method": {"name": "r²SCAN, with Bader's analysis of the density", "program": "our DFT code", "known_error": "In our tests on over 100 crystals, our DFT code's and VASP's mean charges of an element differed by 0.01 e in the median, and by about 0.3 e at most, in perchlorates, where our DFT code's match a calculation with all the electrons."}, "notes": ["A Bader charge is not an oxidation state: in a salt it's usually smaller, and in an alloy it also counts how the atoms share the space.", "Our own script averages the atoms' charges, and gives any maximum of the density on a bond between two like atoms of a non-metal or metalloid to those atoms.", "The remaining notes are on the crystal's structure and ground state.", "r²SCAN puts Cu's and Ag's filled d levels too high, so such a compound's gap is typically 0.6 to 1.1 eV too narrow, and can close."], "structure": {"cell": {"a": 8.055, "b": 8.073, "c": 6.76, "beta": 126.05}, "sites": [["Cu", "4b", 0, 0.2357, 0], ["Cd", "2a", 0.487, 0, 0.4784], ["Ge", "2a", 0.9992, 0, 0.4829], ["Se", "2a", 0.6307, 0, 0.2104], ["Se", "4b", 0.1312, 0.2314, 0.7571], ["S", "2a", 0.093, 0, 0.224]], "relaxed_in": "r²SCAN", "starting_structure": "a calculated one from the Open Quantum Materials Database"}, "values": {"mean_charges_e": {"Cu": 0.45, "Cd": 0.84, "Ge": 1.06, "Se": -0.66, "S": -0.83}, "mean_basin_volumes_Å3": {"Cu": 15.0, "Cd": 21.0, "Ge": 15.9, "Se": 28.6, "S": 24.9}}, "ground_state": {"method": "r²SCAN", "program": "our DFT code", "energy_above_hull_meV_per_atom": 9, "magnetic_order": "none"}, "run_times": {"this_property": ["Our DFT code, r²SCAN single point with Bader charges (8 atoms, 245 k-points): 33 s on 4 vCPUs (AMD EPYC)."]}}